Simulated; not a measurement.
{"formula": "AcPtSnO6", "space_group": "P-31c", "property": "band gap", "method": {"name": "HSE06, without phonons or spin–orbit coupling", "program": "The DFT code, with its own PAW data", "known_error": "In our one test on a magnet of a 4d or 5d metal HSE06's gap was about 2 eV wider than the measured one, and in 44 magnetic insulators of 3d metals it missed by 0.7 eV on average."}, "notes": ["HSE06 with spin–orbit coupling isn't set up here for magnets.", "Spin–orbit coupling, which is left out, may change this gap.", "The remaining notes are on the crystal's structure and ground state.", "Without a U, r²SCAN can turn an insulating oxide or halide with moments into a metal.", "The magnetic orders were compared without spin–orbit coupling, which is strong on Pt, and can change which is lowest.", "r²SCAN can give a metal moments that are too large, or that the real one lacks, and can choose the wrong order."], "caution": "Some of these results are doubtful; see the notes after them.", "structure": {"cell": {"a": 5.35, "c": 10.734}, "sites": [["Pt", "2c", "1/3", "2/3", 0.25], ["Ac", "2b", 0, 0, 0], ["Sn", "2d", "2/3", "1/3", 0.25], ["O", "12i", 0.0127, 0.3752, 0.1468]], "relaxed_in": "r²SCAN", "starting_structure": "a calculated one from the Alexandria database"}, "values": {"band_gap_eV": 0.76, "gap_type": null, "least_direct_gap_eV": null, "band_gap_with_spin_orbit_eV": null, "sizes_of_the_largest_moments_within_atomic_spheres_μB": {"Pt": 0.42, "O": 0.17}}, "ground_state": {"method": "r²SCAN", "program": "dft", "energy_above_hull_meV_per_atom": 86, "band_gap_eV": 0.0, "band_gap_with_spin_orbit_eV": 0.0, "magnetic_order": "ferromagnetic"}, "notes_on_the_results": {"notes": ["By itself the majority spin has a gap of 4.18 eV, and the minority spin one of 0.76.", "The band edges were sought over the whole zone, but the least direct gap wasn't.", "HSE06's state is the lowest that the DFT code found in a search among other orbitals, spin states and valences, in the ground state's cell and magnetic order.", "It lies 20 meV per atom below the state that HSE06 reaches without a search, which has no gap.", "Its electrons have less symmetry than the structure, which wasn't relaxed in that state.", "A distortion would probably widen the gap.", "The search can miss a lower state, and doesn't try orders of the charges or orbitals that need a larger cell.", "The gap is from a k-mesh of 32 points, and changes by under 1% on one of 108.", "HSE06 can hold up moments and open a false gap in a compound of a 4d or 5d metal that is really a metal, as many ruthenates and molybdates are.", "The structure was relaxed as a metal's, since r²SCAN leaves it no gap.", "The remaining notes are on the crystal's structure and ground state.", "The Pt ions lie on a symmetry axis and, by a rough count from the net moment, may have their d level partly filled. Uniform strains that split it led to no clearly lower state, but no run started from a Jahn–Teller distortion that alternates from ion to ion. So r²SCAN could have missed a gap that needs such a distortion, or an order of the orbitals or charges."]}, "run_times": {"this_property": ["HSE06 single point (18 atoms, 32 k-points, spin-polarised): 91 s on 16 vCPUs (Intel Xeon).", "HSE06 search for a lower state of the electrons (18 atoms, 32 k-points, spin-polarised): 31 min on 16 vCPUs (Intel Xeon).", "HSE06 single point with a search for the band edges (18 atoms, 32 k-points, spin-polarised): 64 s on 16 vCPUs (Intel Xeon).", "HSE06 single point with a search for the band edges, on a denser k-mesh (18 atoms, 108 k-points, spin-polarised): 4.7 min on 16 vCPUs (Intel Xeon).", "Together these used 10 vCPU-hours."]}}